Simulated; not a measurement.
{"title": "Selective deposition: binding and first reactions of BuSH [butanethiol] on amorphous Si₂N₂O with 1.7 NH₂, 3.4 OH and 3.4 NH per nm²", "notation": "A star marks what is bound to the surface.", "series": [{"series": "Selective deposition: BuSH [butanethiol] on each surface", "what_changes": "the surface"}, {"series": "Selective deposition: each inhibitor on amorphous Si₂N₂O with 1.7 NH₂, 3.4 OH and 3.4 NH per nm²", "what_changes": "the inhibitor"}], "method": {"slab": "The slab was cut from a glass that learned NEP potentials quenched from the melt, and that r²SCAN+rVV10 relaxed to zero stress. Its lower part is held, and the cut bonds there are capped with H. The learned PET-MAD-S 1.6 annealed both the glass and the slab's top, and r²SCAN+rVV10 then chose among several forms. For this record DFT relaxed all but the 43 held atoms of the slab's 115 (Si₃₅N₃₈H₂₄O₁₈), in a periodic cell of 10.92 by 10.79 Å at 90° (1.18 nm²) that is 32.5 Å high.", "dft": "Plane-wave PAW DFT, with a cutoff of 540 eV (around which the plane waves fade out), the Γ point alone, Gaussian smearing of 0.01 eV and a dipole correction. Each gas is one molecule in a box, at the same cutoff. Structures were converged on r²SCAN+rVV10's own forces, to 0.03 eV/Å unless a doubt says otherwise, by our optimiser, in which a learned potential only chooses the next point. Each energy is then a single point with a search for lower electronic states, magnetic ones included. The values in HSE06-D3(BJ), optB88-vdW, rev-vdW-DF2 and ωB97M-V are such single points on r²SCAN+rVV10's structures, and not those methods' own minima or saddles.", "search_for_poses": "Poses of the whole molecule were proposed by the learned potential PET-MAD-S 1.6.0 and another learned potential, from 240 starts and by brief heating. DFT relaxed 7 of the lowest. The bound state is the lowest that stayed whole, of those and of the reactions' own starts, and a lower one may exist.", "search_for_reactions": "The sorts of reaction were chosen by rule, from the molecule's groups and the face's sites. Each was searched with the potential PET-MAD (PET-MAD-S 1.6, learned from r²SCAN without spin), with D3(BJ) added, from many docked starts at a few sites of each kind and from the lowest poses, by climbing from half-made bonds and by driving them. A second search with a learned potential proposed further paths. DFT followed the likeliest paths of the likeliest sorts, going by their tops and by how firmly their products are held. A product is its own path's, and a lower one may lie at another site. A saddle has a negative curvature in DFT, and was followed down on both sides. No barrier was searched for between the gas, the bound state and a path's own start. A lower path, or another reaction altogether, may exist.", "warnings": "The optimiser's points go through the program's interface for dynamics, which can warn of a trajectory's energy whenever the search jumps to an unrelated structure. A real change of electronic state at a given structure shows against its single point, and is then listed as a doubt.", "states": "All of these are r²SCAN+rVV10's, unless a key names another method. An atom's number is its place in the cell, and a bonded neighbour is any atom within about 1.3 times the sum of the covalent radii, which at a saddle can be a mere contact. Energies count from the surface before the step, with any arriving gas far away. An imaginary wavenumber is from DFT's curvature along a direction that the optimiser's model gave, so its size is a lower limit. A slab's gap and edges are those of the whole thin slab at its k-points, surface states and underside included, so they aren't the material's own. Where a molecule has no bound empty level, its LUMO is a state of its box. The dipole is the whole cell's, and is positive where its positive end is on top. Lists of vibrations hold the other atoms still, and so can give a smaller imaginary one. Positions are those of the molecule and the atoms that hold it, with the vacuum along +z."}, "known_errors": ["This method's transition states missed our check against measurements: r²SCAN+rVV10 put 18 of 19, mostly of small molecules on silicon and metals, lower against the gas than experiments do, and was off by 0.38 eV on average (76% of their mean size, or 3.7 decades in a rate at 250 °C), and rev-vdW-DF2 by 0.30 eV (59%). A second check judged r²SCAN+rVV10's mean errors by pass marks that we fixed beforehand. Its measurements are mostly of small molecules, and its desorptions mostly of weakly bound ones, near 200 K. The 55 free-energy barriers to desorption from metals were 22% off, mostly too high, which passes, but is no better than guessing one value for all (rev-vdW-DF2 was 30% off, mostly too low, and misses). Without Au and Ag r²SCAN+rVV10's error is 32%, which would miss. The 31 on bare oxides and graphite were 18% off, which passes (rev-vdW-DF2 was 29% off, and misses). The 20 prefactors of desorption were 1.5 decades off, mostly too high, which only just passes, but is no better than guessing one value for all. The 16 free-energy barriers to a first reaction on metals were 26% off, mostly too low, which misses (rev-vdW-DF2 was 26% off, mostly too low, and misses). The 14 free-energy barriers to a layer's decomposition on metals were 51% off, mostly too high, which misses, and is no better than guessing one value for all (rev-vdW-DF2 was 50% off, and misses). The worst was four times too high, in a perfect layer that left its fragments no free site, and 3 more layers gave no value. The 10 chances that a precursor reacts at a collision were 4.2 decades off, too high in 8, which misses, and is no better than guessing one value for all (rev-vdW-DF2 was 4.0 decades off, too high in 8, and misses). About half of those references are our estimates from the dose that saturates a face, whereas the calculation is for its best site. The 12 chances that H₂ or CH₄ reacts at a collision with a metal were 1.6 decades off, too high in 12, which passes (rev-vdW-DF2 was 1.0 decades off, too high in 10, and passes). The 43 full layers' densities were 27% off, which misses. On metals the outcome was right for 42 of 43 molecules that react on heating, and 18 of 27 that leave whole, which misses. Another 5 of its slowest cases hadn't ended. No rate was checked for a precursor of Mo, Ru or Hf, on a native oxide, or for any precursor on a layer.", "In r²SCAN+rVV10, 39 bound states moved by 0.02 eV on average (1% of the binding), and by 0.2 eV at most. The tops of 34 fastest reactions moved by 0.11 eV (11% of the barrier): four were lower by 0.1 to 0.5 eV, and three were higher, the worst by 0.8 and 1.2 eV. Once a slower reaction's top fell by 0.5 eV, which made it the fastest. Both searches share their potentials and their rules for sites, so they can miss the same path.", "Outside the rates, energies are electronic ones, extrapolated to no smearing, with no zero-point, thermal or entropy terms and no spin–orbit coupling. They hold for this slab and coverage, and the slab's size wasn't varied for this case.", "The face is one ideal slab, without steps, defects or impurities other than any that its description names, and it carries one such molecule in each cell.", "These are calculated steps on ideal slabs, and no forecast of whether or where a film grows, even where the methods agree. A rule that we built on such steps called 22 of 50 published cases of selective deposition rightly (44%), where always saying “no selectivity” gets 25.", "The Si₂N₂O slab isn't in its lowest form. The values here count from the slab as it was prepared, unless they say otherwise."], "doubts": ["This is one patch of 1.2 nm² of one glass, whose sites differ from each other and from other patches'. Its top has tetrahedra that share an edge, which may be unusually reactive."], "binding": {"value": {"quantity": "adsorption energy, which is negative where it binds. With its sign turned it's the barrier to desorption, if none lies in the way of adsorption", "eV": {"r²SCAN+rVV10": -0.73, "HSE06-D3(BJ)": -0.8, "optB88-vdW": -0.85, "rev-vdW-DF2": -0.67, "ωB97M-V": -0.73}, "agreement": "The slab's 5 methods with dispersion agree on the sign, and span 0.18 eV, or 25% of r²SCAN+rVV10's value."}, "relaxed_poses_above_the_lowest_in_r²SCAN+rVV10_eV": "0.00, 0.00, 0.02, 0.02, 0.05, 0.06, 0.07. These are the relaxations' own energies, before any search for a lower magnetic state.", "held_by": "1 hydrogen bond between its H and the face's N and 1 hydrogen bond between its S and the face's H", "shortest_distances_Å": {"its H to the face's N": 2.04, "its S to the face's H": 2.65}, "states": {"the surface alone": {"bonded_neighbours_Å": {"N79": "H98 1.02, Si75 1.69, Si62 1.70", "H115": "N113 1.01"}, "bader_charges_e": {"N79": -2.06, "H115": 0.4}, "gap_eV": {"r²SCAN+rVV10": 4.45, "HSE06-D3(BJ)": 5.21}, "band_edges_from_the_vacuum_eV": {"r²SCAN+rVV10": {"highest_filled": -5.58, "lowest_empty": -1.13}, "HSE06-D3(BJ)": {"highest_filled": -6.24, "lowest_empty": -1.03}}, "dipole_e_Å": -0.1}, "the free molecule": {"bonded_neighbours_Å": {"S120": "H130 1.34, C119 1.82", "H130": "S120 1.34"}, "bader_charges_e": {"S120": 0.0, "H130": -0.06}, "homo_lumo_gap_eV": {"r²SCAN+rVV10": 5.37, "HSE06-D3(BJ)": 5.76}}, "the bound molecule": {"bonded_neighbours_Å": {"N79": "H98 1.02, Si75 1.70, Si62 1.70", "H115": "N113 1.01", "S120": "H130 1.36, C119 1.83", "H130": "S120 1.36"}, "bader_charges_e": {"N79": -2.05, "H115": 0.4, "S120": -0.17, "H130": 0.08, "sum over the atoms from the gas": -0.01}, "gap_eV": {"r²SCAN+rVV10": 4.5, "HSE06-D3(BJ)": 5.31}, "dipole_e_Å": 0.0}}, "vibrations": {"method": "r²SCAN+rVV10, harmonic, with imaginary wavenumbers written as negative", "moving_atoms": "C4H11NS", "zero_point_energy_less_the_reactants_eV": 0.03, "wavenumbers_per_cm": [3369, 3099, 3090, 3086, 3058, 3031, 3028, 3016, 3013, 2998, 2402, 1496, 1490, 1477, 1470, 1463, 1401, 1373, 1328, 1323, 1304, 1251, 1232, 1155, 1144, 1111, 1064, 1029, 981, 909, 884, 831, 773, 740, 729, 711, 648, 565, 400, 348, 334, 245, 165, 145, 124, 85, 82, 59, 49, 47, 33]}, "positions_Å": "Si62 3.97 8.99 13.64; Si75 6.43 8.09 14.70; N79 4.75 8.20 14.93; H98 4.22 7.43 15.34; N113 6.48 13.10 17.03; H115 6.18 12.30 17.56; C116 5.02 5.11 19.18; C117 4.16 6.36 19.30; C118 4.77 7.54 18.55; C119 3.90 8.78 18.60; S120 4.58 10.19 17.66; H121 5.13 4.85 18.12; H122 6.01 5.27 19.60; H123 4.56 4.26 19.69; H124 4.02 6.62 20.36; H125 3.16 6.15 18.91; H126 5.76 7.77 18.96; H127 4.94 7.25 17.51; H128 3.79 9.14 19.63; H129 2.89 8.58 18.22; H130 4.62 9.53 16.47"}, "reactions": [{"sort": "condensation of its S–H with the face's N–H group", "equation": "NH₂* + BuSH → SBu* + NH₃", "reacting_bonds": {"where_the_path's_search_began": "in place of an NH₂ bonded to one Si, with the molecule's hydrogen going straight to the NH₂", "bonds_to_form": ["H130–N106", "Si76–S120"], "bonds_to_break": ["S120–H130"], "bonds_free_to_break_or_stay": ["Si76–N106"]}, "outcome": "Two saddles were found on the path.", "values": [{"quantity": "barrier, from the bound molecule to the highest saddle", "eV": {"r²SCAN+rVV10": 1.12, "HSE06-D3(BJ)": 1.12, "optB88-vdW": 1.1, "rev-vdW-DF2": 1.09, "ωB97M-V": 1.12}, "agreement": "The slab's 5 methods with dispersion span 0.03 eV, or 3% of r²SCAN+rVV10's value."}, {"quantity": "energy of the highest saddle, from the reactants apart", "eV": {"r²SCAN+rVV10": 0.39, "HSE06-D3(BJ)": 0.31, "optB88-vdW": 0.25, "rev-vdW-DF2": 0.42, "ωB97M-V": 0.39}, "agreement": "The slab's 5 methods with dispersion agree on the sign, and span 0.17 eV, or 44% of r²SCAN+rVV10's value."}, {"quantity": "energy of the path's last minimum, from the reactants apart. It lies near or above the products apart, and no barrier between the two is known", "eV": {"r²SCAN+rVV10": -0.31, "HSE06-D3(BJ)": -0.44, "optB88-vdW": -0.44, "rev-vdW-DF2": -0.28, "ωB97M-V": -0.33}, "agreement": "The slab's 5 methods with dispersion agree on the sign, and span 0.16 eV, or 52% of r²SCAN+rVV10's value."}, {"quantity": "reaction energy with the by-product in the gas, from the reactants apart", "eV": {"r²SCAN+rVV10": -0.24, "HSE06-D3(BJ)": -0.33, "optB88-vdW": -0.31, "rev-vdW-DF2": -0.2, "ωB97M-V": -0.24}, "agreement": "The slab's 5 methods with dispersion agree on the sign, and span 0.13 eV, or 54% of r²SCAN+rVV10's value."}], "states": [{"state": "the path's start", "is": "a minimum", "energy_eV": -0.54, "lengths_Å": {"H130–N106": 2.15, "Si76–S120": 4.38, "S120–H130": 1.36, "Si76–N106": 1.7}, "bonded_neighbours_Å": {"Si76": "O78 1.63, N106 1.70, N70 1.76, N61 1.77, Si57 2.40", "N106": "H107 1.01, H108 1.01, Si76 1.70", "S120": "H130 1.36, C119 1.83", "H130": "S120 1.36"}, "bader_charges_e": {"Si76": 3.24, "N106": -1.57, "S120": -0.14, "H130": 0.06, "sum over the atoms from the gas": 0.01}, "gap_eV": {"r²SCAN+rVV10": 4.39, "HSE06-D3(BJ)": 5.18}, "dipole_e_Å": 0.04}, {"state": "saddle 1", "is": "a saddle", "energy_eV": 0.05, "lengths_Å": {"H130–N106": 1.04, "Si76–S120": 3.03, "S120–H130": 2.35, "Si76–N106": 1.84}, "angles_deg": {"S120–H130–N106": 120, "Si76–N106–H130": 107, "H130–S120–Si76": 50, "N106–Si76–S120": 71}, "imaginary_wavenumber_per_cm": 66, "bonded_neighbours_Å": {"Si76": "O78 1.61, N70 1.73, N61 1.79, N106 1.84, Si57 2.39", "N106": "H108 1.03, H107 1.03, H130 1.04, Si76 1.84", "S120": "C119 1.84", "H130": "N106 1.04"}, "bader_charges_e": {"Si76": 3.21, "N106": -1.41, "S120": -0.67, "H130": 0.48}, "gap_eV": {"r²SCAN+rVV10": 3.53, "HSE06-D3(BJ)": 4.19}, "dipole_e_Å": -0.23}, {"state": "intermediate 1", "is": "a minimum", "energy_eV": -0.13, "lengths_Å": {"H130–N106": 1.02, "Si76–S120": 2.34, "S120–H130": 2.69, "Si76–N106": 1.92}}, {"state": "saddle 2", "is": "a saddle", "energy_eV": 0.39, "lengths_Å": {"H130–N106": 1.01, "Si76–S120": 2.16, "S120–H130": 2.72, "Si76–N106": 2.8}, "angles_deg": {"S120–H130–N106": 95, "Si76–N106–H130": 109, "H130–S120–Si76": 83, "N106–Si76–S120": 73}, "imaginary_wavenumber_per_cm": 83, "bonded_neighbours_Å": {"Si76": "O78 1.67, N70 1.77, N61 1.84, S120 2.16, Si57 2.45", "N106": "H130 1.01, H108 1.01, H107 1.02", "S120": "C119 1.82, Si76 2.16", "H130": "N106 1.01"}, "bader_charges_e": {"Si76": 3.05, "N106": -1.12, "S120": -0.75, "H130": 0.35}, "gap_eV": {"r²SCAN+rVV10": 4.37, "HSE06-D3(BJ)": 5.17}, "dipole_e_Å": -0.12}, {"state": "the path's end", "is": "a minimum", "energy_eV": -0.31, "lengths_Å": {"H130–N106": 1.01, "Si76–S120": 2.12, "S120–H130": 4.36, "Si76–N106": 5.15}, "bonded_neighbours_Å": {"Si76": "O78 1.64, N70 1.77, N61 1.77, S120 2.12, Si57 2.41", "N106": "H130 1.01, H108 1.01, H107 1.01", "S120": "C119 1.84, Si76 2.12", "H130": "N106 1.01"}, "bader_charges_e": {"Si76": 3.11, "N106": -1.09, "S120": -0.82, "H130": 0.35}, "gap_eV": {"r²SCAN+rVV10": 4.44, "HSE06-D3(BJ)": 5.27}, "dipole_e_Å": -0.26}, {"state": "the surface after the step", "is": "a minimum", "lengths_Å": {"Si76–S120": 2.1}, "bonded_neighbours_Å": {"Si76": "O78 1.64, N61 1.77, N70 1.78, S120 2.10, Si57 2.41", "S120": "C119 1.84, Si76 2.10"}, "bader_charges_e": {"Si76": 3.12, "S120": -0.83}, "gap_eV": {"r²SCAN+rVV10": 4.47, "HSE06-D3(BJ)": 5.29}, "band_edges_from_the_vacuum_eV": {"r²SCAN+rVV10": {"highest_filled": -5.78, "lowest_empty": -1.31}, "HSE06-D3(BJ)": {"highest_filled": -6.45, "lowest_empty": -1.16}}, "dipole_e_Å": -0.23}, {"state": "the leaving gas", "is": "a molecule of NH₃", "lengths_Å": {"H130–N106": 1.01}, "bonded_neighbours_Å": {"N106": "H108 1.01, H107 1.01, H130 1.01", "H130": "N106 1.01"}, "bader_charges_e": {"N106": -1.05, "H130": 0.35}, "homo_lumo_gap_eV": {"r²SCAN+rVV10": 6.23, "HSE06-D3(BJ)": 6.76}}], "vibrations_at_its_top": {"method": "r²SCAN+rVV10, harmonic, with imaginary wavenumbers written as negative", "moving_atoms": "C4H15N2O2SSi", "zero_point_energy_less_the_reactants_eV": 0.14, "wavenumbers_per_cm": [3777, 3609, 3579, 3524, 3491, 3412, 3140, 3085, 3084, 3075, 3042, 3029, 3019, 3007, 3004, 1683, 1653, 1504, 1494, 1488, 1476, 1471, 1387, 1372, 1326, 1318, 1311, 1239, 1228, 1162, 1127, 1115, 1082, 1070, 1064, 1025, 931, 913, 900, 804, 783, 749, 735, 719, 697, 690, 638, 627, 539, 518, 478, 417, 403, 391, 379, 353, 352, 343, 302, 283, 271, 258, 237, 229, 209, 190, 186, 154, 149, 131, 91, 71, 47, 38, -83]}, "positions_Å": {"saddle 2": "Si57 8.01 6.39 13.10; N61 8.97 5.15 13.90; N70 6.87 6.49 14.36; Si76 7.62 5.09 15.14; O78 6.88 3.63 14.80; N106 9.60 6.47 16.55; H107 10.39 5.86 16.35; H108 9.93 7.42 16.39; C116 3.81 8.76 18.56; C117 5.27 8.32 18.66; C118 5.47 6.91 18.11; C119 6.95 6.54 18.02; S120 7.17 4.90 17.24; H121 3.51 8.81 17.51; H122 3.15 8.07 19.08; H123 3.66 9.75 19.00; H124 5.60 8.35 19.71; H125 5.90 9.01 18.11; H126 4.93 6.18 18.71; H127 5.04 6.85 17.11; H128 7.39 6.46 19.02; H129 7.50 7.28 17.45; H130 9.42 6.39 17.54", "the surface after the step": "Si57 8.02 6.41 13.06; N61 9.00 5.15 13.77; N70 6.92 6.46 14.35; Si76 7.72 5.02 15.00; O78 6.78 3.70 14.83; C116 8.91 9.47 19.64; C117 9.54 8.60 18.56; C118 8.80 7.28 18.39; C119 9.32 6.48 17.21; S120 8.34 4.94 17.00; H121 7.87 9.69 19.40; H122 8.92 8.97 20.61; H123 9.44 10.42 19.75; H124 10.59 8.42 18.79; H125 9.53 9.14 17.61; H126 8.88 6.69 19.31; H127 7.74 7.48 18.23; H128 10.36 6.17 17.35; H129 9.26 7.07 16.30"}}, {"sort": "scission of its S–H bond", "equation": "BuSH → SBu* + H*, by S–H scission, opening one of the face's Si–N bonds", "reacting_bonds": {"where_the_path's_search_began": "with the molecule's H brought to an NH bonded to two Si, and its S to a Si atom bonded to one N and three O, across the bond between those", "bonds_to_form": ["H130–N83", "S120–Si80"], "bonds_to_break": ["S120–H130", "N83–Si80"]}, "outcome": "One saddle was found on the path.", "values": [{"quantity": "barrier, from the bound molecule to the highest saddle", "eV": {"r²SCAN+rVV10": 1.43, "HSE06-D3(BJ)": 1.47, "optB88-vdW": 1.41, "rev-vdW-DF2": 1.36, "ωB97M-V": 1.58}, "agreement": "The slab's 5 methods with dispersion span 0.22 eV, or 15% of r²SCAN+rVV10's value."}, {"quantity": "energy of the highest saddle, from the reactants apart", "eV": {"r²SCAN+rVV10": 0.7, "HSE06-D3(BJ)": 0.67, "optB88-vdW": 0.56, "rev-vdW-DF2": 0.69, "ωB97M-V": 0.85}, "agreement": "The slab's 5 methods with dispersion agree on the sign, and span 0.29 eV, or 41% of r²SCAN+rVV10's value."}, {"quantity": "reaction energy with all the products on the surface, from the reactants apart", "eV": {"r²SCAN+rVV10": -0.88, "HSE06-D3(BJ)": -0.95, "optB88-vdW": -0.98, "rev-vdW-DF2": -0.8, "ωB97M-V": -0.85}, "agreement": "The slab's 5 methods with dispersion agree on the sign, and span 0.18 eV, or 20% of r²SCAN+rVV10's value."}], "states": [{"state": "the saddle", "is": "a saddle", "energy_eV": 0.7, "lengths_Å": {"H130–N83": 1.15, "S120–Si80": 3.08, "S120–H130": 1.86, "N83–Si80": 1.85}, "angles_deg": {"S120–H130–N83": 153, "Si80–N83–H130": 94, "H130–S120–Si80": 46, "N83–Si80–S120": 68}, "imaginary_wavenumber_per_cm": 192, "bonded_neighbours_Å": {"Si80": "O71 1.62, O109 1.62, O68 1.62, N83 1.85", "N83": "H100 1.02, H130 1.15, Si72 1.82, Si80 1.85", "S120": "C119 1.83", "H130": "N83 1.15"}, "bader_charges_e": {"Si80": 3.28, "N83": -1.81, "S120": -0.6, "H130": 0.44, "sum over the atoms from the gas": -0.14}, "gap_eV": {"r²SCAN+rVV10": 3.86, "HSE06-D3(BJ)": 4.49}, "dipole_e_Å": -0.24}, {"state": "the path's end", "is": "a minimum", "energy_eV": -0.88, "lengths_Å": {"H130–N83": 1.01, "S120–Si80": 2.13, "S120–H130": 2.22, "N83–Si80": 3.76}, "bonded_neighbours_Å": {"Si80": "O109 1.60, O68 1.63, O71 1.65, S120 2.13", "N83": "H100 1.01, H130 1.01, Si72 1.68", "S120": "C119 1.84, Si80 2.13", "H130": "N83 1.01"}, "bader_charges_e": {"Si80": 3.21, "N83": -1.64, "S120": -0.79, "H130": 0.42, "sum over the atoms from the gas": -0.24}, "gap_eV": {"r²SCAN+rVV10": 4.51, "HSE06-D3(BJ)": 5.33}, "dipole_e_Å": 0.0}]}, {"sort": "condensation of its S–H with the face's O–H group", "equation": "OH* + BuSH → SBu* + H₂O", "reacting_bonds": {"where_the_path's_search_began": "in place of an OH bonded to one Si, with the molecule's hydrogen going straight to the OH", "bonds_to_form": ["H130–O104", "Si75–S120"], "bonds_to_break": ["S120–H130", "Si75–O104"]}, "outcome": "Two saddles were found on the path.", "values": [{"quantity": "barrier, from the bound molecule to the highest saddle", "eV": {"r²SCAN+rVV10": 1.52, "HSE06-D3(BJ)": 1.52, "optB88-vdW": 1.51, "rev-vdW-DF2": 1.44, "ωB97M-V": 1.57}, "agreement": "The slab's 5 methods with dispersion span 0.13 eV, or 9% of r²SCAN+rVV10's value."}, {"quantity": "energy of the highest saddle, from the reactants apart", "eV": {"r²SCAN+rVV10": 0.79, "HSE06-D3(BJ)": 0.71, "optB88-vdW": 0.66, "rev-vdW-DF2": 0.77, "ωB97M-V": 0.84}, "agreement": "The slab's 5 methods with dispersion agree on the sign, and span 0.18 eV, or 23% of r²SCAN+rVV10's value."}, {"quantity": "reaction energy with all the products on the surface, from the reactants apart", "eV": {"r²SCAN+rVV10": -0.36, "HSE06-D3(BJ)": -0.53, "optB88-vdW": -0.45, "rev-vdW-DF2": -0.31, "ωB97M-V": -0.3}, "agreement": "The slab's 5 methods with dispersion agree on the sign, and span 0.23 eV, or 64% of r²SCAN+rVV10's value."}, {"quantity": "reaction energy with the by-product in the gas, from the reactants apart", "eV": {"r²SCAN+rVV10": 0.33, "HSE06-D3(BJ)": 0.13, "optB88-vdW": 0.19, "rev-vdW-DF2": 0.3, "ωB97M-V": 0.26}, "agreement": "The slab's 5 methods with dispersion agree on the sign, and span 0.20 eV, or 61% of r²SCAN+rVV10's value."}, {"quantity": "desorption energy of the by-product, which includes the surface's relaxation afterwards, with no barrier searched for", "eV": {"r²SCAN+rVV10": 0.69, "HSE06-D3(BJ)": 0.66, "optB88-vdW": 0.64, "rev-vdW-DF2": 0.61, "ωB97M-V": 0.56}, "agreement": "The slab's 5 methods with dispersion agree on the sign, and span 0.13 eV, or 19% of r²SCAN+rVV10's value."}], "states": [{"state": "saddle 1", "is": "a saddle", "energy_eV": 0.79, "lengths_Å": {"H130–O104": 1.05, "Si75–S120": 2.6, "S120–H130": 1.9, "Si75–O104": 1.82}, "angles_deg": {"S120–H130–O104": 130, "Si75–O104–H130": 99, "H130–S120–Si75": 57, "O104–Si75–S120": 73}, "imaginary_wavenumber_per_cm": 175, "bonded_neighbours_Å": {"Si75": "N79 1.68, N70 1.73, N59 1.91, O104 1.82, S120 2.60", "O104": "H105 0.98, H130 1.05, Si75 1.82", "S120": "C119 1.82, Si75 2.60", "H130": "O104 1.05"}, "bader_charges_e": {"Si75": 3.14, "O104": -1.37, "S120": -0.62, "H130": 0.59}, "gap_eV": {"r²SCAN+rVV10": 4.39, "HSE06-D3(BJ)": 5.05}, "dipole_e_Å": -0.15}, {"state": "the path's end", "is": "a minimum", "energy_eV": -0.36, "lengths_Å": {"H130–O104": 0.98, "Si75–S120": 2.17, "S120–H130": 2.16, "Si75–O104": 4.3}, "bonded_neighbours_Å": {"Si75": "N79 1.68, N70 1.74, N59 1.81, S120 2.17", "O104": "H105 0.98, H130 0.98", "S120": "C119 1.84, Si75 2.17", "H130": "O104 0.98"}, "bader_charges_e": {"Si75": 3.1, "O104": -1.23, "S120": -0.78, "H130": 0.59}, "gap_eV": {"r²SCAN+rVV10": 4.54, "HSE06-D3(BJ)": 5.33}, "dipole_e_Å": -0.11}, {"state": "the surface after the step", "is": "a minimum", "lengths_Å": {"Si75–S120": 2.16}, "bonded_neighbours_Å": {"Si75": "N79 1.69, N70 1.75, N59 1.79, S120 2.16", "S120": "C119 1.84, Si75 2.16"}, "bader_charges_e": {"Si75": 3.1, "S120": -0.78}, "gap_eV": {"r²SCAN+rVV10": 4.49, "HSE06-D3(BJ)": 5.27}, "band_edges_from_the_vacuum_eV": {"r²SCAN+rVV10": {"highest_filled": -5.42, "lowest_empty": -0.93}, "HSE06-D3(BJ)": {"highest_filled": -6.06, "lowest_empty": -0.8}}, "dipole_e_Å": 0.01}]}], "rates": {"about": "Rates are by transition-state theory, from each named method's energies on r²SCAN+rVV10's structures, with a value for each temperature. The spread is the range of the methods' logarithms. rev-vdW-DF2 and optB88-vdW are close kin, so their agreement shows little. Gases are ideal, with their translation, rigid rotation, symmetry number and spin. Calculated vibrations are r²SCAN+rVV10's harmonic ones, of the whole molecule and of the surface's light atoms that it engages. A small imaginary one counts as real, and any under 50 cm⁻¹ is raised to that. Estimated vibrations come from a rule of ours, which turns a gas's rigid motions into soft vibrations and is fitted to calculated ones, so their prefactors are only typical ones. On 919 calculated states, most of them outside that fit, it misses the free energy's thermal part by 12% on average (about 13-fold in a rate at 280 °C), and by far more with bulky ligands, so it's shifted to match a like calculated state where there is one. Every site is taken to cover 0.2 nm², to match the calculated one, to ignore its neighbours and to trap each molecule that strikes it while it's empty. Desorption follows from that by detailed balance. “At once” marks a constant over kT/h, about 10¹³ s⁻¹, where this theory fails and no spread is given. A reaction's rate is how fast an unreacted site is converted for good, if that were its only reaction. A product can fall back until its by-product leaves, or until a further step uses it up, which is assumed to take a second. Only the time that a site spends unreacted is counted, so a rate can exceed that step's. The rate includes the wait for a molecule, so it can't exceed the collisions, and methods that all reach that limit may still differ on the barrier. Tunnelling, other conformers and a weakly bound molecule's free gliding are left out, so the spread isn't the whole error. These are single steps on an ideal face, and not rates of growth.", "celsius": [150, 250, 350, 450], "gas_pressure_Pa": 10, "log10_collisions_with_a_site_per_second": [4.4, 4.4, 4.3, 4.3], "the_whole_molecule": {"vibrations": "calculated", "entropy_of_adsorption_J_per_mol_K_at_250_C_and_1_bar": -170, "desorption": {"log10_prefactor_per_second_at_250_C": 17.1, "arrhenius_activation_energy_eV_at_250_C": {"r²SCAN+rVV10": 0.63, "rev-vdW-DF2": 0.57, "optB88-vdW": 0.75, "HSE06-D3(BJ)": 0.7, "ωB97M-V": 0.62}, "log10_rate_constant_per_second": {"r²SCAN+rVV10": [9.5, 11.0, 12.0, 12.6], "rev-vdW-DF2": [10.3, 11.6, 12.4, 13.0], "optB88-vdW": [8.1, 9.8, 11.0, 11.8], "HSE06-D3(BJ)": [8.7, 10.3, 11.4, 12.1], "ωB97M-V": [9.6, 11.1, 12.0, 12.7], "spread": [2.2, 1.8, 1.4, 1.2]}}, "log10_share_of_sites_taken_if_it_did_not_react": {"r²SCAN+rVV10": [-5.1, -6.6, -7.6, -8.3], "rev-vdW-DF2": [-5.8, -7.2, -8.1, -8.7], "optB88-vdW": [-3.7, -5.5, -6.6, -7.5], "HSE06-D3(BJ)": [-4.3, -5.9, -7.0, -7.8], "ωB97M-V": [-5.2, -6.7, -7.7, -8.4], "spread": [2.1, 1.7, 1.5, 1.2]}}, "reactions": [{"equation": "NH₂* + BuSH → SBu* + NH₃", "vibrations": "calculated", "over_its_transition_state_from_the_bound_molecule": {"log10_prefactor_per_second_at_250_C": 11.5, "arrhenius_activation_energy_eV_at_250_C": {"r²SCAN+rVV10": 1.22, "rev-vdW-DF2": 1.19, "optB88-vdW": 1.2, "HSE06-D3(BJ)": 1.21, "ωB97M-V": 1.21}, "log10_rate_constant_per_second": {"r²SCAN+rVV10": [-3.0, -0.2, 1.6, 3.0], "rev-vdW-DF2": [-2.6, 0.1, 1.9, 3.2], "optB88-vdW": [-2.8, -0.1, 1.8, 3.1], "HSE06-D3(BJ)": [-3.0, -0.2, 1.7, 3.0], "ωB97M-V": [-3.0, -0.2, 1.7, 3.0], "spread": [0.4, 0.3, 0.3, 0.2]}}, "log10_reverse_rate_constant_per_second": {"r²SCAN+rVV10": [1.9, 3.5, 4.6, 5.4], "rev-vdW-DF2": [2.0, 3.6, 4.7, 5.4], "optB88-vdW": [2.0, 3.6, 4.7, 5.4], "HSE06-D3(BJ)": [1.2, 3.0, 4.2, 5.0], "ωB97M-V": [1.7, 3.3, 4.5, 5.3], "spread": [0.8, 0.6, 0.5, 0.4]}, "desorption_of_its_by_product": "at once", "log10_chance_that_a_colliding_molecule_reacts_before_it_leaves": {"r²SCAN+rVV10": [-12.6, -11.2, -10.3, -9.6], "rev-vdW-DF2": [-12.9, -11.5, -10.5, -9.8], "optB88-vdW": [-10.9, -9.9, -9.2, -8.7], "HSE06-D3(BJ)": [-11.7, -10.5, -9.7, -9.1], "ωB97M-V": [-12.6, -11.3, -10.3, -9.7], "spread": [2.0, 1.6, 1.3, 1.1]}, "log10_rate_per_site_per_second_if_it_were_the_only_reaction": {"r²SCAN+rVV10": [-8.1, -6.9, -6.0, -5.3], "rev-vdW-DF2": [-8.5, -7.1, -6.2, -5.5], "optB88-vdW": [-6.5, -5.5, -4.8, -4.3], "HSE06-D3(BJ)": [-7.2, -6.1, -5.4, -4.8], "ωB97M-V": [-8.2, -6.9, -6.0, -5.3], "spread": [2.0, 1.6, 1.4, 1.2]}}, {"equation": "BuSH → SBu* + H*, by S–H scission, opening one of the face's Si–N bonds", "note": "By r²SCAN+rVV10 at 450 °C its product mostly falls back, so its rate rests on the assumed further step, and would be higher if that is quicker.", "vibrations": "calculated and estimated", "over_its_transition_state_from_the_bound_molecule": {"log10_prefactor_per_second_at_250_C": 11.5, "log10_rate_constant_per_second": {"r²SCAN+rVV10": [-6.7, -3.2, -0.8, 0.9], "rev-vdW-DF2": [-5.8, -2.5, -0.3, 1.3], "optB88-vdW": [-6.5, -3.1, -0.7, 1.0], "HSE06-D3(BJ)": [-7.2, -3.6, -1.2, 0.6], "ωB97M-V": [-8.4, -4.6, -2.0, -0.2], "spread": [2.6, 2.1, 1.7, 1.5]}}, "log10_rate_per_site_per_second_if_it_were_the_only_reaction": {"r²SCAN+rVV10": [-11.8, -9.8, -8.8, -9.3], "rev-vdW-DF2": [-11.7, -9.7, -9.2, -9.9], "optB88-vdW": [-10.2, -8.5, -7.9, -8.7], "HSE06-D3(BJ)": [-11.5, -9.5, -8.4, -8.9], "ωB97M-V": [-13.6, -11.3, -9.7, -9.6], "spread": [3.4, 2.8, 1.8, 1.2]}}, {"equation": "OH* + BuSH → SBu* + H₂O", "vibrations": "calculated and estimated", "over_its_transition_state_from_the_bound_molecule": {"log10_prefactor_per_second_at_250_C": 11.5, "log10_rate_constant_per_second": {"r²SCAN+rVV10": [-7.8, -4.1, -1.6, 0.2], "rev-vdW-DF2": [-6.9, -3.3, -1.0, 0.7], "optB88-vdW": [-7.7, -4.0, -1.5, 0.3], "HSE06-D3(BJ)": [-7.8, -4.1, -1.6, 0.2], "ωB97M-V": [-8.3, -4.5, -2.0, -0.1], "spread": [1.4, 1.2, 1.0, 0.8]}}, "log10_rate_per_site_per_second_if_it_were_the_only_reaction": {"r²SCAN+rVV10": [-12.9, -10.7, -9.2, -8.1], "rev-vdW-DF2": [-12.7, -10.5, -9.1, -8.0], "optB88-vdW": [-11.3, -9.4, -8.1, -7.2], "HSE06-D3(BJ)": [-12.0, -10.0, -8.6, -7.6], "ωB97M-V": [-13.5, -11.2, -9.6, -8.5], "spread": [2.2, 1.8, 1.5, 1.3]}}]}, "run_times": ["placing of the adsorbate's starts, by geometry alone: 3 s on 4 vCPUs (AMD EPYC).", "relaxations with a learned potential, and not DFT, 2 runs (130 atoms): 2 to 51 s each on one shared H100.", "anneals by molecular dynamics, and relaxations with a learned potential, and not DFT, 5 runs (126 to 130 atoms): 25 to 63 s each on one shared H100.", "search for poses with the learned potential PET-MAD-S 1.6.0 and D3 (130 atoms): 2,227 s on 16 vCPUs (AMD EPYC).", "r²SCAN+rVV10 relaxation, with the learned potential PET-MAD choosing the steps, 19 runs (115 to 130 atoms): 37 to 309 s each on 16 vCPUs (AMD EPYC, Intel Xeon).", "r²SCAN+rVV10 single point, with a search for lower electronic states, 31 runs (115 to 130 atoms): 45 to 220 s each on 16 vCPUs (AMD EPYC, Intel Xeon).", "r²SCAN+rVV10 relaxation of a molecule in the DFT code, with the learned potential PET-MAD choosing the steps, 4 runs (3 to 15 atoms): 25 to 73 s each on 8 vCPUs (AMD EPYC, Intel Xeon).", "r²SCAN+rVV10 single point of a molecule in the DFT code, with a search for lower electronic states, 4 runs (3 to 15 atoms): 36 to 62 s each on 8 vCPUs (AMD EPYC, Intel Xeon).", "search for the step's paths with the learned potential PET-MAD and D3(BJ), 3 runs (130 atoms): 5,960 to 6,722 s each on 16 vCPUs (AMD EPYC, Intel Xeon).", "first guesses at the step's saddles with the learned potential PET-MAD and D3(BJ), 3 runs (130 atoms): 561 to 740 s each on 16 vCPUs (AMD EPYC).", "searches for saddles and their ends with a learned potential, and not DFT, 9 runs (130 atoms): 45 to 423 s each on one shared H100.", "turning groups about their bonds, with no energies, 3 runs: 3 s each on 4 vCPUs (Intel Xeon).", "checks of the proposed structures with the learned potential PET-MAD and D3(BJ), 3 runs (130 atoms): 274 to 494 s each on 8 vCPUs (AMD EPYC).", "r²SCAN+rVV10 search for saddles and their ends in the DFT code, with the learned potential PET-MAD choosing the steps, 4 runs (130 atoms): 252 to 2,564 s each on 32 vCPUs (AMD EPYC, Intel Xeon).", "r²SCAN+rVV10 search for saddles and their ends in the DFT code, with the learned potential PET-MAD choosing the steps, 2 runs (130 atoms): 1,145 to 1,324 s each on 16 vCPUs (AMD EPYC).", "rev-vdW-DF2 single point, with a search for lower electronic states, 3 runs (115 to 130 atoms): 31 to 45 s each on 16 vCPUs (AMD EPYC).", "optB88-vdW single point, with a search for lower electronic states, 3 runs (115 to 130 atoms): 38 to 39 s each on 16 vCPUs (AMD EPYC).", "HSE06-D3(BJ) single point, with a search for lower electronic states, 3 runs (115 to 130 atoms): 179 to 400 s each on 16 vCPUs (AMD EPYC, Intel Xeon).", "ωB97M-V single point, with a search for lower electronic states, 3 runs (115 to 130 atoms): 671 to 1,805 s each on 16 vCPUs (AMD EPYC, Intel Xeon).", "rev-vdW-DF2 single point of a molecule in the DFT code, with a search for lower electronic states, 4 runs (3 to 15 atoms): 18 to 51 s each on 8 vCPUs (AMD EPYC, Intel Xeon).", "optB88-vdW single point of a molecule in the DFT code, with a search for lower electronic states, 4 runs (3 to 15 atoms): 18 to 49 s each on 8 vCPUs (AMD EPYC, Intel Xeon).", "HSE06-D3(BJ) single point of a molecule in the DFT code, with a search for lower electronic states, 4 runs (3 to 15 atoms): 21 to 46 s each on 8 vCPUs (AMD EPYC, Intel Xeon).", "ωB97M-V single point of a molecule in the DFT code, with a search for lower electronic states, 4 runs (3 to 15 atoms): 61 to 150 s each on 8 vCPUs (AMD EPYC, Intel Xeon).", "rev-vdW-DF2 single points on 5 structures in the DFT code, with a search for lower electronic states, 3 runs (130 atoms): 219 to 653 s each on 16 vCPUs (AMD EPYC, Intel Xeon).", "optB88-vdW single points on 5 structures in the DFT code, with a search for lower electronic states, 3 runs (130 atoms): 208 to 588 s each on 16 vCPUs (AMD EPYC, Intel Xeon).", "HSE06-D3(BJ) single points on 5 structures in the DFT code, with a search for lower electronic states, 3 runs (130 atoms): 713 to 2,994 s each on 16 vCPUs (AMD EPYC, Intel Xeon).", "ωB97M-V single points on 5 structures in the DFT code, with a search for lower electronic states, 3 runs (130 atoms): 3,275 to 8,712 s each on 16 vCPUs (AMD EPYC, Intel Xeon).", "rev-vdW-DF2 single points on 3 structures in the DFT code, with a search for lower electronic states (130 atoms): 209 s on 16 vCPUs (Intel Xeon).", "optB88-vdW single points on 3 structures in the DFT code, with a search for lower electronic states (130 atoms): 153 s on 16 vCPUs (AMD EPYC).", "HSE06-D3(BJ) single points on 3 structures in the DFT code, with a search for lower electronic states (130 atoms): 565 s on 16 vCPUs (AMD EPYC).", "ωB97M-V single points on 3 structures in the DFT code, with a search for lower electronic states (130 atoms): 5,851 s on 16 vCPUs (Intel Xeon).", "r²SCAN+rVV10 force constants by finite differences in the DFT code, 11 runs (115 to 130 atoms): 161 to 2,573 s each on 16 vCPUs (AMD EPYC, Intel Xeon).", "r²SCAN+rVV10 force constants by finite differences in the DFT code, 2 runs (4 to 15 atoms): 52 to 478 s each on 8 vCPUs (AMD EPYC)."]}